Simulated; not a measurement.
{"formula": "CaNi2O3(O2)", "space_group": "Pmmn", "property": "Bader charges", "method": {"name": "r²SCAN+U (U = 2.4 eV on Ni), with Bader's analysis of the density", "program": "our DFT code", "known_error": "In our tests on over 100 crystals, our DFT code's and VASP's mean charges of an element differed by 0.01 e in the median, and by about 0.3 e at most, in perchlorates, where our DFT code's match a calculation with all the electrons."}, "notes": ["Sites are numbered by element in the order of the structure's list, and are given only where an element's atoms differ by 0.05 e or more.", "A Bader charge is not an oxidation state: in a salt it's usually smaller, and in an alloy it also counts how the atoms share the space.", "Our own script averages the atoms' charges, and gives any maximum of the density on a bond between two like atoms of a non-metal or metalloid to those atoms.", "The remaining notes are on the crystal's structure and ground state.", "In our tests on oxides, the gap in r²SCAN with a U missed measured ones by 0.5 eV on average, and was about as often too wide as too narrow.", "r²SCAN+U can choose the wrong magnetic order, or give one to a crystal that really has none.", "With a U, an order of the d orbitals can distort a crystal far more than it really does."], "structure": {"origin_choice": 2, "cell": {"a": 3.633, "b": 10.411, "c": 5.434}, "sites": [["Ca", "2a", 0.25, 0.25, 0.0583], ["Ni", "4e", 0.25, 0.6002, 0.5134], ["O", "2b", 0.25, 0.75, 0.6811], ["O", "4e", 0.25, 0.068, 0.3955], ["O", "4e", 0.25, 0.6792, 0.1881]], "relaxed_in": "r²SCAN+U (U = 2.4 eV on Ni)", "starting_structure": "a calculated one from the Alexandria database"}, "values": {"mean_charges_e": {"Ca": 1.63, "Ni": 1.45, "O": -0.9}, "charges_of_unlike_sites_e": {"O1": -1.08, "O2": -1.05, "O3": -0.67}, "mean_basin_volumes_Å3": {"Ca": 12.4, "Ni": 9.1, "O": 13.9}}, "ground_state": {"method": "r²SCAN+U", "program": "our DFT code", "energy_above_hull_meV_per_atom": 124, "magnetic_order": "antiferromagnetic"}, "notes_on_the_results": {"notes": ["The basins leave out 3% of the cell, where the density is under 0.001 electrons per bohr³.", "The remaining notes are on the crystal's structure and ground state.", "The crystal's relaxation began in space group Cmcm with 16 atoms in the primitive cell, and didn't keep that symmetry."]}, "run_times": {"this_property": ["Our DFT code, r²SCAN+U single point with Bader charges (32 atoms, 96 k-points, spin-polarised): 50 s on 16 vCPUs (AMD EPYC)."]}}